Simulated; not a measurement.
{"film": "amorphous In–Ga oxide (In:Ga = 1:2)", "defect": "one H in an oxygen vacancy", "method": "Plane-wave PAW DFT in VASP 6.6.1, with the potentials In_d, Ga_d_GW, Zn, O and H, at 450 eV, in a periodic amorphous cell of about 72 metal atoms, made self-consistent at the one k-point (¼, ¼, ¼). Each run begins with a rough one in PBEsol, which in a charged cell gives a BRMIX warning, as it starts from neutral atoms. Every run is a single point at a structure that r²SCAN relaxed in our DFT code, in a cell that a learned potential had quenched. A defect's structure is a minimum from a search about one site. It needn't be the lowest there, nor its charge the stable one. The cell has one defect for about 100 O, and a uniform background cancels any charge. Its O are matched to the perfect film's by the least movement, which also names any vacant site, and a distance from the defect is from the nearest of that site and its H. r²SCAN and LAK are meta-GGAs, and HSE06 is a screened hybrid. A shift is a core electron's binding energy, as XPS sees it, less its element's mean in the perfect cell. An initial-state shift has no hole, and is that of the depth of r²SCAN's 1s level, for the metals too. A shift with the hole comes from the cost in total energy of taking an electron from one atom's O 1s, In 3d, Ga 2p or Zn 2p shell and out of the cell, while the valence electrons relax, without spin, and the atoms and the other core electrons are held. That cost less the 1s level's depth is set against its mean over eight O, or two atoms of that metal, drawn at random from the perfect cell, and the difference is added to the initial-state shift. A defect's cell is aligned with the perfect one on the levels of the half of the atoms that lie furthest from the defect. The atoms described are any hydroxyl's O, the nearest metal to any H on metal and, where electrons are trapped, the nearby metal or pair of metals whose spheres gain most s electrons in r²SCAN. Beside an H, those must also match the metals that hold the electrons in our DFT code. If that leaves no O or no metal, the most changed one is added, which is that within 4 Å whose 1s level the defect moves most, up or down. In, Ga and Zn count as bonded to O within 2.65, 2.35 and 2.5 Å, and to H within 2.45, 2.2 and 2.25, and H to O within 1.3.", "film's_making": "The film is modelled by 8 cubic, periodic and stoichiometric cells of 180 atoms, with no surface and no hydrogen of their own. A learned potential cooled each from a melt, at 10 K/ps from 1,900 to 700 K, at no pressure. r²SCAN relaxed the cells to zero pressure, though a cube keeps a shear stress of about 1 GPa, and aged them: it put a vacancy (neutral, and +2) or a proton at each O, or a hydride beside each metal atom, relaxed, undid that and relaxed again, and kept any form that was over 0.04 eV lower with no O–O or metal–metal bond. A wider search can still find lower ones. A sputtered or ALD film isn't made so, and its structure may differ.", "known_errors": "An initial-state shift can have the wrong sign beside a defect: in our first 450 or so defects, r²SCAN's hole added 0.4 to 1.0 eV at a hydroxyl, and took 0.3 to 1.0 eV from a metal with trapped electrons, 0.2 ± 0.1 from a hydride's metal and 0.1 ± 0.2 from an O beside a vacancy. Beside a charged defect that was alone, with no free carriers, the shifts would be roughly 0.2 eV higher for each positive charge and lower for each negative one, which can be 100% of them, and that isn't added. The few drawn atoms leave the zero of the shifts with a hole unsure by about 0.04 eV, or 8% of a shift of 0.5 eV. In five defects' cells, a cutoff of 600 eV or four k-points moved r²SCAN's shifts by at most 0.01 eV, or 2% of their mean size. Between gases, such shifts were within about 5% of those of PySCF with all electrons, though each metal had only two or three gases. No larger cell was tried, and no second code has repeated a film.", "lab_check": "Against hydroxyls' measured O 1s shifts in eight crystalline hydroxides and oxyhydroxides, r²SCAN's were 14% (0.16 eV) off on average, mostly too small, which passes our bar of 25%. LAK's and HSE06's were 12% off. In amorphous InGaZnO₄, ZnGa₂O₄ and ZnAl₂O₄, seven separations of O 1s from a metal's line, less the same in that metal's own oxide, were 92% (0.23 eV) off in r²SCAN, which misses that bar, though the sources themselves scatter by 0.1 to 0.3 eV. The shifts of metal–metal bonds in GaSe and InSe had the right sign and were 33% too small, but are too few for a test. No shift at a vacancy or a hydride was checked.", "series": "XPS shifts: single H atoms in oxygen vacancies in amorphous In–Ga oxide (In:Ga = 1:2)", "cell": {"name": "cell 2, site 164", "atoms_with_no_defect": "In24 Ga48 O108", "side_Å": 13.1, "film's_density_g/cm³": 5.82}, "charge": "−1", "hydrogen_is": "H on metal", "metals_about_the_vacant_site_in_the_perfect_film": "In2Ga", "atoms_within_4_Å_of_the_defect_or_described_below,_by_their_numbers_in_this_cell,_xyz_in_Å": "the vacant site: -0.36 -0.97 -0.64; H 179: 0.00 0.00 0.00; Ga 46: 0.92 -1.53 -0.01; In 7: -1.21 1.23 -0.48; In 1: -1.58 -2.50 -0.79; O 164: -2.72 -0.43 -0.69; O 97: 0.62 -1.54 1.86; O 102: 2.46 -0.42 -0.24; O 84: 0.78 2.33 -0.69; O 163: 1.40 -1.05 -2.86; O 178: -2.07 1.16 1.60; Ga 35: -0.18 -0.32 -3.58; In 21: -0.91 -0.30 2.87; Ga 25: 2.66 1.51 -0.41; O 171: -0.60 1.30 -2.73; O 167: 2.00 -3.05 -0.78; O 144: -1.80 -1.11 -3.47; Ga 69: 1.65 -2.94 -2.58; O 78: -2.58 -1.32 2.07; O 174: 0.81 1.40 3.32; O 134: -3.39 -2.71 -1.88; Ga 68: -3.59 -0.86 -2.46; Ga 24: -3.59 -0.05 0.97; O 166: -2.14 -3.99 0.65; O 107: -2.48 2.83 -1.03; O 157: 0.23 -3.58 -3.55; Ga 29: 0.51 2.97 -2.56", "about_this_form": ["A wider search in r²SCAN has since found a lower form at this site and charge.", "Its H is bonded as at charge +1, and metals nearby trap the two further electrons. Except in Ga-rich films with no In, such forms nearly always lie over their site's form at +1 in HSE06, even with the Fermi level at the conduction edge."], "atoms": [{"line": "O 1s of atom 78", "is": "the most changed O within 4 Å", "neighbours_(and_how_many_O_each_metal_has)": "Ga at 1.96 Å (5 O), In at 2.11 Å (6 O), In at 2.11 Å (6 O)", "from_the_defect_Å": 3.52, "in_the_perfect_film": "Ga at 2.11 Å (5 O), In at 2.18 Å (6 O), In at 2.18 Å (6 O), In at 2.31 Å (5 O)", "moved_from_there_Å": 0.33, "initial-state_shift_in_r²SCAN_eV": -0.94, "of_which_the_change_from_the_perfect_film_eV": -0.56, "shift_with_the_hole_eV": {"r²SCAN": -1.14, "LAK": -1.13, "HSE06": -1.19}}, {"line": "Ga 2p of atom 46", "is": "the nearest metal to an H on metal", "neighbours": "O at 1.89, 1.91 and 2.02 Å; H at 1.79 Å; nearest metal In at 2.79 Å", "from_the_defect_Å": 1.54, "in_the_perfect_film": "O at 1.82, 1.84, 1.85 and 1.90 Å; nearest metal Ga at 3.07 Å", "moved_from_there_Å": 0.33, "initial-state_shift_in_r²SCAN_eV": 0.13, "of_which_the_change_from_the_perfect_film_eV": 0.2, "shift_with_the_hole_eV": {"r²SCAN": -0.46, "LAK": -0.56, "HSE06": -0.45}}, {"line": "In 3d of atom 1", "is": "a metal with a share of the trapped electrons", "neighbours": "O at 2.13, 2.15 and 2.36 Å; nearest metal Ga at 2.79 Å", "from_the_defect_Å": 1.96, "in_the_perfect_film": "O at 2.06, 2.11, 2.12, 2.14 and 2.31 Å; nearest metal Ga at 3.08 Å", "moved_from_there_Å": 0.69, "s_electrons_gained_in_r²SCAN": 0.21, "initial-state_shift_in_r²SCAN_eV": -0.15, "of_which_the_change_from_the_perfect_film_eV": -0.26, "shift_with_the_hole_eV": {"r²SCAN": -0.72, "LAK": -0.72, "HSE06": -0.77}}], "other_atoms_within_4_Å": {"columns": "the atom (and its neighbours), its distance from the defect in Å, its initial-state shift in r²SCAN, and the change in that from the perfect film, in eV", "rows": ["In 7 (5 O and 1 H, was 6 O) 1.79 0.10 -0.20", "O 164 (In2Ga2) 2.41 -0.29 -0.16", "O 97 (In2Ga) 2.50 -0.17 -0.29", "O 102 (Ga3) 2.50 -0.07 -0.23", "O 84 (In2Ga2) 2.55 0.01 -0.24", "O 163 (Ga3) 2.84 0.68 0.07", "O 178 (In3Ga) 2.86 -0.07 -0.37", "Ga 35 (4 O) 3.02 0.06 -0.08", "In 21 (6 O) 3.03 0.19 -0.32", "Ga 25 (5 O) 3.08 0.14 -0.02", "O 171 (In2Ga2) 3.09 0.36 -0.12", "O 167 (InGa2) 3.16 0.15 -0.34", "O 144 (InGa2) 3.18 -0.41 -0.02", "Ga 69 (4 O) 3.42 0.20 -0.06", "O 174 (InGa2) 3.69 -0.20 -0.04", "O 134 (In2Ga, was In2Ga2) 3.71 -0.85 -0.34", "Ga 68 (6 O) 3.71 -0.41 0.00", "Ga 24 (5 O) 3.72 -0.23 -0.24", "O 166 (In2Ga) 3.74 -0.65 -0.47", "O 107 (InGa2) 3.90 -0.15 0.05", "O 157 (InGa2) 3.96 -0.10 -0.01", "Ga 29 (5 O, was 6 O) 3.96 0.39 -0.17"]}, "initial-state_shifts_in_r²SCAN_of_the_cell's_107_O": {"mean_change_from_the_perfect_film_of_the_15_within_4_Å_eV": -0.21, "greatest_eV": {"here": 0.88, "at_the_same_sites_in_the_perfect_film": 0.82}, "number_over_+0.8_eV": {"here": 2, "at_the_same_sites_in_the_perfect_film": 1}}, "rough_addition_to_the_shifts_beside_the_defect_if_it_were_alone,_with_no_background_or_free_carriers,_as_a_point_charge_in_the_film's_calculated_static_permittivity_eV": -0.2, "mean_seconds_for_one_hole_on_16_vCPUs,_with_the_last_two_starting_from_r²SCAN's_orbitals": {"the start in PBEsol": 265, "r²SCAN": 412, "LAK": 614, "HSE06": 2728}, "run_times": ["r²SCAN ground state, with core levels and field gradients, in VASP, 2 runs (180 atoms): 741 to 780 s each on 16 vCPUs (AMD EPYC, Intel Xeon).", "single points with a core hole in r²SCAN, then LAK, then HSE06, in VASP, 3 runs (180 atoms): 3,257 to 5,278 s each on 16 vCPUs (AMD EPYC, Intel Xeon).", "LAK ground state, with core levels and field gradients, in VASP (180 atoms): 759 s on 16 vCPUs (Intel Xeon).", "HSE06 ground state, with core levels and field gradients, in VASP (180 atoms): 4,003 s on 16 vCPUs (Intel Xeon)."]}